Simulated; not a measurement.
{"formula": "V5Cr5P6", "space_group": "Amm2", "property": "magnetic ground state among collinear orders", "method": {"name": "r²SCAN", "program": "dft", "known_error": "On metals of V to Ni other than oxides and halides in our tests, it told rightly whether a magnet has a net moment or is an antiferromagnet in 82 of 96, made strong magnets' net moments 14% too large on average, and gave moments to 13 of 22 that have no magnetic order. Its competing phases and elements may have used any of our builds. Put on one zero, their energies agreed within 0.13 meV per atom in nine of ten, but about one magnetic run in fifty ended in another state."}, "notes": ["The moments are spins alone, and a site's is that within a sphere whose radius is about 0.4 of its atom's shortest bond.", "A label such as V1 counts that element's sites, in the structure's order.", "The polarisation is averaged over about 0.1 eV.", "Moments that are too large can reverse the polarisation's sign, as they do in iron.", "r²SCAN puts the magnetic metals Cr, Fe and Co too low in energy beside many of their compounds, so one that has been made can seem unstable, most of all where that element is among its competing phases.", "In our tests r²SCAN made most magnetic metals' net moments too large, a few by over half. A weak moment can be several times too large, and even a large one may not be real."], "caution": "Some of these results are doubtful; see the notes after them.", "values": {"magnetic_order": "ferromagnetic", "kind_of_order_is_decided_in_this_method": false, "net_moment_μB_per_formula_unit": 9.77, "magnetisation_T": 0.59, "site_moments_μB": {"V1": 0.64, "V2": 0.55, "V3": 0.56, "Cr1": 2.0, "Cr2": 1.05, "P1": -0.07, "P2": -0.07, "P3": -0.06, "P4": -0.07}, "spin_polarisation_at_fermi_level_percent": 11, "list_of_orders": [{"order": "parallel spins", "energy_meV_per_magnetic_atom": 0}, {"order": "spins opposed in none of the Cr2–Cr2 pairs at 2.39 Å, none at 2.41 Å, all of the Cr1–Cr2 pairs at 2.83 Å, none of the Cr2–V2 pairs at 2.84 Å and none of the Cr2–V3 pairs at 2.86 Å (0.7 μB on V)", "energy_meV_per_magnetic_atom": 6.0}, {"order": "spins opposed in none of the Cr2–Cr2 pairs at 2.39 Å, all at 2.41 Å, none of the Cr1–Cr2 pairs at 2.83 Å and all of the Cr2–V3 pairs at 2.86 Å (0.6 μB on only half of the V)", "energy_meV_per_magnetic_atom": 12.6}, {"order": "spins opposed in all of the Cr2–Cr2 pairs at 2.39 Å, all at 2.41 Å, half of the Cr1–Cr2 pairs at 2.83 Å, half of the Cr2–V2 pairs at 2.84 Å and half of the Cr2–V3 pairs at 2.86 Å (0.2 to 0.5 μB on V and 1.4 to 2.1 μB on Cr)", "energy_meV_per_magnetic_atom": 13.7}]}, "structure": {"cell": {"a": 4.796, "b": 11.786, "c": 6.801}, "sites": [["V", "2a", 0, 0, 0], ["V", "4d", 0, 0.127, 0.3831], ["V", "4e", 0.5, 0.1266, 0.1309], ["Cr", "2b", 0.5, 0, 0.511], ["Cr", "8f", 0.2509, 0.1662, 0.7546], ["P", "2a", 0, 0, 0.6445], ["P", "2b", 0.5, 0, 0.8678], ["P", "4d", 0, 0.1947, 0.0605], ["P", "4e", 0.5, 0.1947, 0.4512]], "relaxed_in": "r²SCAN", "starting_structure": "a calculated one from the Alexandria database"}, "ground_state": {"method": "r²SCAN", "program": "dft", "energy_above_hull_meV_per_atom": 94}, "notes_on_the_results": {"notes": ["By their coarse meshes of k-points, the list's energies can be several meV off.", "The magnetic order is undecided, since the lowest states are too close to rank with confidence. One of them has a net moment of 6.0 μB per formula unit, and the values are for another.", "This is the lowest state found from 18 collinear starts. The list's distances and energies, per V or Cr atom, are from rougher runs with fewer k-points, on the structure relaxed from parallel spins. With the two compared states relaxed and with the full k-points, the best other state lies 1.8 meV per V or Cr atom higher. The list leaves out further states, from +14.7 up."]}}